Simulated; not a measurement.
{"material": "amorphous Si₄O₅N₂", "defect": "Cl in place of N", "method": "These results are calculated by density functional theory, in the hybrid HSE06 unless a key names another functional. The film is modelled by 6 periodic cells, with no surface, which were chosen from 32 for a low energy, a wide gap and few dangling bonds. First learned NEP potentials quenched them from the melt at about 4 K/ps and a chosen density, with springs against gas molecules, and the learned PET-MAD-S 1.6 annealed those. r²SCAN then aged each by keeping whichever of over 100 local disturbances lowered it, and r²SCAN+rVV10 relaxed it to zero stress. Plain r²SCAN then relaxed its atoms once more. Each site is a random N atom of a cell. The film only relaxes about the defect, and isn't melted or annealed with it, so an impurity that was there during growth may be bonded otherwise. Our plane-wave PAW DFT code relaxed each charge at fixed volume and spin, first in r²SCAN (500 eV) from distorted starts and from the neighbouring charges' structures, and then in HSE06 (450 eV) from the best of those, at the k-point (¼, ¼, ¼), with Γ too for the band edges. Spin–orbit coupling and zero-point motion are left out. Charged cells have Kumagai and Oba's correction, and vertical levels that of Gake et al., both in our own code, with the film's dielectric constants from perturbation theory in r²SCAN, at Γ in one to three of its cells. A carrier that is trapped away from the defect gets a point charge of its own, even in a neutral cell. Where such a neutral has one pair and no spin, the defect's point charge is shifted by the dipole of the ions' moves. With a distant carrier the correction is rough, and can be off by more than the error stated below.", "known_error": "In our tests, mostly on vacancies, H and main-group guests in oxides and nitrides, a site's thermodynamic level in HSE06 moved by 0.05 eV in VASP at the same structures (root mean square), by 0.2 in a cell four times as large, and by 0.2 with 60% more starts, which moved a mean of six sites by 0.1. Most hardly moved, and a few by 1 eV or more. Those starts moved HSE06's vertical levels by 0.4 eV, and formation energies in both HSE06 and r²SCAN by 0.2, apart from two sites in Si₃N₄. Where we compared them, HSE06's gaps of such cells lay from about 1.5 eV under measured ones (SiO₂ and AlN) to about 1 over (Nb₂O₅), so whether a level near an edge is in a real film's gap isn't settled.", "check_against_measurements": "We found no measured level of an identified defect in an amorphous nitride. In HSE06, eleven vertical levels in amorphous oxides were 0.9 eV from measured absorption, photoemission and detrapping energies (root mean square), which misses our bar of 0.6, though an absorption also has the attraction that these leave out. The error in a change was 1.2 eV, against 2.1 for predicting none. HSE06's thermodynamic levels in two silicate glasses failed against redox potentials in melts: under 80% of pairs were in order, and changes were worse than predicting none. A melt compensates each charge and these cells don't, and the errors follow the defect's charge, by about 1 eV for each unit.", "warnings": ["Some of these results are doubtful; see the notes after them."], "definitions": "A level is the Fermi level at which two relaxed charges are equal in energy, whatever barrier lies between them. A vertical level keeps the atoms of its first charge, and has no attraction between electron and hole. Each method's edges are its own highest filled and lowest empty levels of the same cell with nothing added. They can be tail states, and they and the film's own traps can lie on the miscoordinated atoms that a fast quench leaves. U is the level at which a charge gains an electron less that at which it loses one. It is given only at sites where every carrier is on or beside the defect, so its mean needn't be the difference of the mean levels. A carrier counts as spread if under about half of it lies in a sphere of 15 atoms' volume. So small a cell can't hold a shallow, hydrogen-like state. A state with no unpaired electron is spin-restricted. Each method has its own state of each charge, which is the lowest that it found before any correction, except that one with a spread carrier has to be 0.7 eV lower to count, and one with a carrier trapped elsewhere 0.5 eV. Charges that weren't tried can be lower, as the film itself can trap further carriers. A bond is any contact within 0.45 Å of the covalent radii's sum that no third atom bridges at over 80°. But two cations, or two anions, that have two N or O neighbours in common count as bonded only if they share a filled orbital near the gap. Formation energies have the Fermi level at the method's own valence edge, and exchange atoms with Cl₂ molecules and N₂ molecules. They leave out what the glass itself gained, where undoing the defect shows a gain. An atom's spin or share is that in its Voronoi cell. Where a state lists contacts between the film's cations, two that have an N or O neighbour in common appear only if they share a filled orbital near the gap. A real bond can be missing from that list.", "charges_tried": ["+2", "+1", "0", "−1"], "site": "5 of 6", "place_angstrom": [5.28, 9.98, 1.99], "bonds_of_the_N_that_was_there_in_r2scan": "Si at 1.73, Si at 1.74, Si at 1.74 Å", "the_host_cells_atoms_by_number_of_bonds_in_r2scan": {"N": {"2": 1, "3": 19}, "O": {"2": 49, "3": 1}, "Si": {"4": 40}}, "structure_before_relaxing_made_from_the_r2scan_host": {"lattice_angstrom": [[11.436, -0.091, 0.064], [-0.092, 11.406, 0.148], [0.065, 0.148, 11.152]], "positions_angstrom": {"N1": [10.45, 8.49, 7.92], "N2": [9.74, 11.21, 1.17], "N3": [2.96, 6.52, 1.05], "N4": [5.6, 7.33, 1.32], "N5": [2.16, 5.39, 9.82], "N6": [3.51, 3.82, 0.92], "N7": [4.33, 5.38, 3.16], "N8": [11.22, 1.05, 9.98], "N9": [2.45, 9.31, 1.1], "N10": [0.33, 5.61, 5.06], "N11": [7.03, 7.51, 9.93], "N12": [4.31, 1.19, 1.29], "N13": [8.2, 6.93, 7.5], "N14": [7.2, 0.73, 1.1], "N15": [6.26, 11.31, 6.02], "N16": [2.19, 2.65, 9.19], "N17": [9.1, 6.66, 4.91], "N18": [1.09, 6.95, 7.54], "N19": [9.8, 6.37, 9.81], "O20": [4.19, 5.6, 5.84], "O21": [6.23, 3.07, 0.58], "O22": [2.22, 8.06, 9.94], "O23": [4.86, 5.73, 10.52], "O24": [0.94, 4.33, 7.57], "O25": [7.29, 8.11, 3.23], "O26": [6.69, 2.39, 7.07], "O27": [11.41, 8.08, 5.4], "O28": [8.11, 5.45, 2.86], "O29": [5.93, 6.0, 7.82], "O30": [3.61, 6.83, 8.09], "O31": [10.62, 11.05, 7.28], "O32": [7.74, 1.95, 4.75], "O33": [1.38, 9.65, 6.94], "O34": [5.77, 0.77, 3.4], "O35": [5.89, 3.79, 4.95], "O36": [8.21, 4.31, 6.11], "O37": [3.22, 10.98, 3.24], "O38": [0.96, 0.05, 1.4], "O39": [11.27, 3.72, 9.96], "O40": [10.38, 4.05, 3.48], "O41": [2.35, 0.18, 10.29], "O42": [8.47, 3.08, 1.95], "O43": [10.83, 7.11, 2.96], "O44": [11.01, 2.24, 1.1], "O45": [3.73, 8.16, 3.11], "O46": [1.71, 4.38, 3.02], "O47": [0.44, 7.33, 0.61], "O48": [10.23, 5.76, 7.17], "O49": [0.22, 10.03, 10.8], "O50": [4.71, 2.51, 9.94], "O51": [1.6, 0.58, 7.84], "O52": [6.08, 8.7, 7.55], "O53": [3.87, 2.71, 3.37], "O54": [4.31, 1.54, 7.54], "O55": [10.2, 5.16, 1.26], "O56": [7.99, 11.05, 3.52], "O57": [0.58, 2.87, 4.9], "O58": [8.27, 10.01, 7.29], "O59": [7.67, 9.54, 1.24], "O60": [1.11, 0.33, 5.26], "O61": [4.05, 4.14, 7.96], "O62": [9.16, 7.47, 0.86], "O63": [9.38, 10.39, 9.61], "O64": [6.46, 6.28, 4.73], "O65": [7.49, 5.68, 11.44], "O66": [6.15, 11.28, 8.44], "O67": [10.83, 0.9, 3.4], "O68": [8.9, 2.52, 10.7], "O69": [1.83, 1.58, 3.05], "Si70": [0.71, 1.43, 4.19], "Si71": [5.82, 1.01, 7.18], "Si72": [3.29, 4.06, 2.65], "Si73": [7.16, 3.13, 5.7], "Si74": [1.98, 7.77, 0.42], "Si75": [6.14, 6.56, 11.08], "Si76": [6.46, 8.71, 1.93], "Si77": [10.53, 6.76, 1.38], "Si78": [0.43, 4.24, 4.03], "Si79": [8.2, 10.95, 1.85], "Si80": [5.21, 5.24, 4.64], "Si81": [10.77, 6.86, 4.54], "Si82": [9.67, 10.0, 8.05], "Si83": [0.43, 5.59, 6.76], "Si84": [7.76, 6.69, 3.84], "Si85": [3.83, 2.69, 8.61], "Si86": [10.4, 10.98, 10.72], "Si87": [9.7, 7.01, 8.34], "Si88": [2.21, 6.85, 8.86], "Si89": [10.54, 2.49, 10.7], "Si90": [0.77, 11.15, 6.87], "Si91": [4.67, 2.62, 0.38], "Si92": [5.69, 0.29, 1.81], "Si93": [3.62, 9.64, 2.38], "Si94": [8.71, 5.83, 6.33], "Si95": [0.4, 8.38, 6.9], "Si96": [3.38, 1.22, 2.77], "Si97": [1.27, 4.06, 9.17], "Si98": [7.68, 2.35, 0.74], "Si99": [6.68, 10.19, 7.3], "Si100": [4.44, 5.62, 7.44], "Si101": [7.05, 0.5, 4.37], "Si102": [8.53, 6.79, 10.74], "Si103": [6.75, 7.35, 8.24], "Si104": [4.18, 6.84, 2.22], "Si105": [1.48, 10.52, 0.4], "Si106": [1.43, 1.13, 9.33], "Si107": [9.27, 4.42, 2.36], "Si108": [3.35, 5.38, 11.11], "Si109": [11.04, 0.76, 1.8], "Cl110": [5.28, 9.98, 1.99]}}, "gap_in_hse06_ev": 5.08, "gap_in_r2scan_ev": 4.14, "levels": [{"charges": "+2/+1", "above_valence_edge_in_hse06_ev": 1.23, "below_conduction_edge_in_hse06_ev": 3.86, "above_valence_edge_in_r2scan_ev": 0.46, "notes_on_hse06": ["Here a carrier lies mainly on the film's atoms beyond the defect's first neighbours at charge +1, in a trap that the film has anyway or that the defect made."]}, {"charges": "+1/0", "above_valence_edge_in_hse06_ev": 1.64, "below_conduction_edge_in_hse06_ev": 3.44, "above_valence_edge_in_r2scan_ev": 1.07, "notes_on_hse06": ["Here a carrier lies mainly on the film's atoms beyond the defect's first neighbours at charge +1 and 0, in a trap that the film has anyway or that the defect made."]}, {"charges": "0/−1", "above_valence_edge_in_hse06_ev": 4.48, "below_conduction_edge_in_hse06_ev": 0.6, "above_valence_edge_in_r2scan_ev": 3.73, "notes_on_hse06": ["Here a carrier lies mainly on the film's atoms beyond the defect's first neighbours at charge 0 and −1, in a trap that the film has anyway or that the defect made."]}], "vertical_levels": [{"from_charge": "+2", "to_charge": "+1", "above_valence_edge_in_hse06_ev": 4.39, "below_conduction_edge_in_hse06_ev": 0.69}], "states_in_hse06": [{"charge": "+2", "unpaired_electrons": 0, "lowest_of_the_charges_tried_at_fermi_levels": "below 1.23 eV", "formation_energy_in_hse06_ev": -1.41, "formation_energy_in_r2scan_ev": -0.15, "correction_included_in_hse06_ev": 1.3, "bonds_of_the_added_Cl": "Si at 2.19, Si at 2.29 Å", "unpaired_electrons_tried_in_either_method": [0], "starts": {"HSE06": 1, "r²SCAN": 11}, "largest_force_ev_per_angstrom": 0.038, "relaxed_positions_of_atoms_that_moved_over_0.15_angstrom": {"N2": [9.62, 11.24, 1.36], "N3": [3.18, 6.67, 0.86], "N4": [6.03, 7.06, 1.23], "N6": [3.53, 3.99, 0.84], "N7": [4.36, 5.52, 3.1], "N9": [2.31, 9.26, 1.14], "N12": [4.34, 1.47, 1.33], "N13": [8.3, 6.84, 7.57], "N14": [7.06, 0.7, 0.99], "N17": [9.16, 6.39, 5.01], "N19": [10.03, 6.59, 9.87], "O22": [2.06, 8.07, 9.9], "O23": [4.92, 5.66, 10.34], "O25": [7.82, 7.85, 3.21], "O26": [6.54, 2.38, 7.14], "O28": [8.09, 5.19, 2.94], "O31": [10.67, 11.13, 7.44], "O32": [7.61, 1.97, 4.81], "O33": [1.36, 9.67, 6.74], "O34": [5.35, 1.14, 3.8], "O36": [8.17, 4.21, 6.29], "O37": [4.71, 10.63, 2.42], "O38": [0.92, 0.06, 1.61], "O41": [2.34, 0.28, 10.61], "O42": [8.46, 2.9, 1.99], "O43": [10.64, 7.01, 2.95], "O45": [4.22, 8.24, 2.74], "O46": [1.64, 4.69, 2.74], "O49": [0.13, 10.04, 11.01], "O51": [1.68, 0.21, 8.21], "O53": [3.7, 3.1, 3.38], "O55": [10.06, 5.09, 1.23], "O56": [7.62, 11.17, 3.54], "O57": [1.16, 2.96, 4.58], "O59": [7.46, 9.56, 1.38], "O60": [1.23, 0.68, 5.68], "O62": [8.87, 7.35, 0.88], "O65": [7.62, 5.42, 11.08], "O67": [11.21, 0.99, 3.56], "O69": [2.58, 0.88, 3.52], "Si70": [1.2, 1.37, 4.26], "Si72": [3.22, 4.35, 2.51], "Si75": [6.26, 6.34, 10.89], "Si76": [7.45, 7.98, 1.67], "Si78": [0.56, 4.27, 3.9], "Si79": [8.01, 10.99, 1.95], "Si84": [7.86, 6.42, 3.96], "Si86": [10.33, 11.0, 10.86], "Si90": [0.82, 11.17, 7.06], "Si91": [4.68, 2.82, 0.34], "Si92": [5.44, 0.23, 1.12], "Si93": [3.86, 9.44, 1.76], "Si94": [8.79, 5.67, 6.48], "Si96": [3.98, 1.56, 3.05], "Si101": [6.76, 0.62, 4.45], "Si102": [8.55, 6.64, 10.5], "Si104": [4.49, 6.82, 2.03], "Si105": [1.37, 10.55, 0.58], "Si106": [1.45, 1.1, 9.52], "Si107": [9.28, 4.23, 2.4], "Si108": [3.39, 5.46, 10.95], "Si109": [11.0, 0.79, 1.97], "Cl110": [4.91, 10.05, -0.18]}}, {"charge": "+1", "unpaired_electrons": 1, "carriers": "some trapped elsewhere in the film", "lowest_of_the_charges_tried_at_fermi_levels": "above 1.23 eV and below 1.64 eV", "formation_energy_in_hse06_ev": -0.18, "formation_energy_in_r2scan_ev": 0.3, "correction_included_in_hse06_ev": 0.37, "bonds_of_the_added_Cl": "Si at 2.01 Å", "atoms_with_most_spin": [{"atom": "Si93", "spin": 0.68, "from_the_added_atom_angstrom": 3.6, "bonds": "O at 1.62, O at 1.65, N at 1.77 Å"}], "other_minima": [{"uncorrected_energy_over_this_in_hse06_ev": 1.71, "unpaired_electrons": 1, "carriers": "on or beside the defect"}], "unpaired_electrons_tried_in_either_method": [1], "starts": {"HSE06": 3, "r²SCAN": 20}, "largest_force_ev_per_angstrom": 0.043, "relaxed_positions_of_atoms_that_moved_over_0.15_angstrom": {"N2": [9.62, 11.26, 1.34], "N3": [3.14, 6.64, 0.92], "N4": [5.95, 7.17, 1.27], "N6": [3.53, 3.96, 0.85], "N7": [4.4, 5.51, 3.09], "N9": [2.33, 9.25, 1.2], "N12": [4.34, 1.39, 1.32], "N13": [8.3, 6.83, 7.59], "N14": [7.02, 0.7, 0.99], "N17": [9.17, 6.44, 5.02], "N19": [9.98, 6.56, 9.9], "O23": [4.89, 5.71, 10.37], "O25": [7.82, 7.88, 3.22], "O28": [8.1, 5.21, 2.97], "O31": [10.71, 11.1, 7.43], "O32": [7.59, 1.98, 4.74], "O33": [1.4, 9.64, 6.79], "O34": [5.32, 1.03, 3.78], "O37": [4.82, 10.38, 2.22], "O38": [0.91, 0.05, 1.61], "O40": [10.48, 3.94, 3.44], "O41": [2.3, 0.29, 10.61], "O42": [8.47, 2.91, 1.98], "O43": [10.66, 7.02, 2.95], "O45": [4.0, 8.14, 3.04], "O46": [1.67, 4.66, 2.78], "O48": [10.31, 5.68, 7.27], "O49": [0.14, 10.05, 11.0], "O51": [1.72, 0.25, 8.18], "O53": [3.76, 3.08, 3.38], "O55": [10.06, 5.1, 1.24], "O56": [7.65, 11.16, 3.52], "O57": [1.14, 2.94, 4.62], "O59": [7.5, 9.58, 1.33], "O60": [1.24, 0.61, 5.63], "O62": [8.86, 7.37, 0.9], "O65": [7.55, 5.48, 11.18], "O66": [6.35, 11.34, 8.42], "O67": [11.2, 1.0, 3.54], "O69": [2.56, 0.92, 3.48], "Si70": [1.19, 1.37, 4.24], "Si72": [3.26, 4.34, 2.52], "Si75": [6.21, 6.42, 10.95], "Si76": [7.41, 8.03, 1.68], "Si78": [0.56, 4.26, 3.91], "Si79": [7.99, 11.02, 1.91], "Si84": [7.87, 6.45, 3.96], "Si90": [0.86, 11.15, 7.05], "Si92": [5.38, 0.08, 0.95], "Si93": [3.43, 9.57, 2.54], "Si94": [8.8, 5.69, 6.47], "Si96": [4.0, 1.54, 3.01], "Si101": [6.76, 0.59, 4.4], "Si102": [8.51, 6.65, 10.55], "Si104": [4.42, 6.9, 2.1], "Si105": [1.39, 10.53, 0.59], "Si106": [1.44, 1.1, 9.51], "Si107": [9.28, 4.23, 2.4], "Si109": [11.0, 0.79, 1.95], "Cl110": [4.9, 10.45, -0.58]}}, {"charge": "0", "unpaired_electrons": 0, "carriers": "some trapped elsewhere in the film", "lowest_of_the_charges_tried_at_fermi_levels": "above 1.64 eV and below 4.48 eV", "formation_energy_in_hse06_ev": 1.46, "formation_energy_in_r2scan_ev": 1.37, "correction_included_in_hse06_ev": 0.03, "bonds_of_the_added_Cl": "Si at 2.01 Å", "trapped_pairs": [{"what": "a pair of electrons", "mainly_on": [{"atom": "Si93", "share": 0.61, "from_the_added_atom_angstrom": 4.3, "bonds": "O at 1.65, N at 1.79 Å"}, {"atom": "N9", "share": 0.11, "from_the_added_atom_angstrom": 3.5, "bonds": "Si at 1.69, Si at 1.72, Si at 1.79 Å"}]}], "unpaired_electrons_tried_in_either_method": [0, 2], "starts": {"HSE06": 1, "r²SCAN": 34}, "largest_force_ev_per_angstrom": 0.019, "relaxed_positions_of_atoms_that_moved_over_0.15_angstrom": {"N2": [9.73, 11.33, 1.28], "N4": [5.55, 7.54, 1.29], "N7": [4.36, 5.53, 3.09], "N9": [2.16, 9.18, 1.18], "N12": [4.44, 1.25, 1.37], "O23": [4.87, 5.87, 10.47], "O31": [10.64, 11.03, 7.43], "O34": [5.38, 0.94, 3.78], "O37": [5.52, 10.11, 2.3], "O38": [1.06, 0.18, 1.38], "O40": [10.44, 3.91, 3.52], "O45": [3.59, 8.1, 3.14], "O46": [1.69, 4.51, 2.84], "O47": [0.39, 7.13, 0.52], "O49": [0.09, 10.05, 10.9], "O53": [3.89, 3.06, 3.35], "O56": [7.8, 11.19, 3.54], "O57": [1.07, 2.87, 4.73], "O65": [7.41, 5.81, 11.53], "O66": [6.32, 11.36, 8.44], "O67": [11.27, 1.04, 3.38], "O69": [2.61, 0.98, 3.51], "Si70": [1.18, 1.34, 4.21], "Si72": [3.28, 4.29, 2.52], "Si75": [6.12, 6.72, 11.08], "Si92": [5.59, -0.02, 1.06], "Si93": [2.58, 9.38, 2.91], "Si96": [4.07, 1.5, 3.03], "Si101": [6.85, 0.58, 4.4], "Cl110": [4.96, 10.4, -0.46]}}, {"charge": "−1", "unpaired_electrons": 1, "carriers": "some trapped elsewhere in the film", "lowest_of_the_charges_tried_at_fermi_levels": "above 4.48 eV", "formation_energy_in_hse06_ev": 5.94, "formation_energy_in_r2scan_ev": 5.1, "correction_included_in_hse06_ev": 0.27, "bonds_of_the_added_Cl": "Si at 2.02 Å", "atoms_with_most_spin": [{"atom": "Si93", "spin": 0.6, "from_the_added_atom_angstrom": 4.3, "bonds": "O at 1.73, N at 1.92 Å"}], "other_minima": [{"uncorrected_energy_over_this_in_hse06_ev": 0.51, "unpaired_electrons": 1, "carriers": "on or beside the defect"}], "unpaired_electrons_tried_in_either_method": [1], "starts": {"HSE06": 2, "r²SCAN": 20}, "largest_force_ev_per_angstrom": 0.022, "relaxed_positions_of_atoms_that_moved_over_0.15_angstrom": {"N2": [9.72, 11.33, 1.29], "N4": [5.59, 7.5, 1.27], "N7": [4.37, 5.51, 3.08], "N9": [2.19, 9.18, 1.19], "N19": [9.72, 6.24, 9.78], "O31": [10.64, 11.03, 7.47], "O32": [7.59, 1.99, 4.7], "O34": [5.35, 0.9, 3.77], "O37": [5.6, 10.09, 2.29], "O46": [1.7, 4.47, 2.85], "O47": [0.4, 7.1, 0.51], "O49": [0.13, 10.08, 10.91], "O51": [1.66, 0.48, 7.98], "O53": [3.93, 3.01, 3.3], "O56": [7.8, 11.19, 3.53], "O57": [1.0, 2.91, 4.78], "O60": [1.04, 0.38, 5.47], "O66": [6.31, 11.36, 8.44], "O67": [11.21, 1.06, 3.42], "O69": [2.52, 1.06, 3.52], "Si70": [1.12, 1.37, 4.25], "Si72": [3.31, 4.26, 2.52], "Si92": [5.57, -0.05, 1.06], "Si93": [2.62, 9.43, 3.05], "Si96": [4.01, 1.41, 3.01], "Si101": [6.82, 0.57, 4.38], "Si104": [4.18, 6.99, 2.17], "Cl110": [4.95, 10.36, -0.47]}}], "notes_on_the_results": {"warnings": ["HSE06 often shares a hole between two O in silica, as at five of our six sites of Al there, where spin resonance finds it on one.", "In Si₃N₄, in both HSE06 and r²SCAN, a longer search lowered a few sites of defects in place of N by 2 eV or more, as the network rebonded about them, so these formation energies are the least settled."]}}